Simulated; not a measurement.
{"formula": "CuMg2GaS4", "space_group": "I-42m", "property": "point defect", "of": {"defect": "Tm on Cu's site"}, "method": {"name": "r²SCAN supercell at one k-point, searched from several starting structures in PBEsol, corrected for its size, and set against HSE06's band edges, with the 4f electrons of Tm held in the core, as many as Tm³⁺ has", "program": "VASP 6.6.1, with our DFT code for the band edges and the permittivity, and pydefect 0.10.1 for the correction", "known_error": "This sort of defect wasn't checked systematically, but donors' levels deeper than 0.1 eV were 0.4 eV from measured ones on average, and anion vacancies' 0.6 eV; any level at which the 4f shell of Tm gains or loses an electron is missing, and so is any charge that needs one; formation energies were 0.5 eV off for Schottky and Frenkel pairs, nearly all in halides, and a like calculation of neutral oxygen vacancies was 0.8 eV off."}, "notes": ["Charges from +2 to −4 were calculated, in a supercell of 48 atoms whose images lie 10.3 Å apart. There, at one mean-value k-point, away from Γ, VASP relaxed 27 defect structures with PBEsol, and then, with r²SCAN, the best at each charge that the defect held. A relaxation stops, often at its first step in the second functional, once it is predicted to gain under 4 meV more in the first or 8 meV in the second, and that gain is counted. One that runs out of steps may have up to 50 meV left. The size correction (after Kumagai and Oba) uses a static permittivity of 7.5 to 7.7 by axis.", "Only the nearest neighbours are listed, so longer bonds may be left out.", "The remaining notes are on the crystal's structure and ground state.", "r²SCAN puts Cu's and Ag's filled d levels too high, so such a compound's gap is typically 0.6 to 1.1 eV too narrow, and can close."], "caution": "Some of these results are doubtful; see the notes after them.", "structure": {"cell": {"a": 5.494, "c": 10.919}, "sites": [["Cu", "2a", 0, 0, 0], ["Mg", "4d", 0, 0.5, 0.25], ["Ga", "2b", 0, 0, 0.5], ["S", "8i", 0.2464, 0.2464, 0.384]], "relaxed_in": "r²SCAN", "starting_structure": "a calculated one, made by putting other elements into a structure from the Materials Project or the Crystallography Open Database and relaxing it with the learned potential PET-OMat"}, "values": {"stable_charges": null, "transition_levels": null, "formation_energy_with_fermi_level_at_valence_band_top_eV": null, "formation_energy_with_fermi_level_in_mid_gap_eV": null}, "ground_state": {"method": "r²SCAN", "program": "our DFT code", "energy_above_hull_meV_per_atom": 38, "magnetic_order": "none"}, "notes_on_the_results": {"notes": ["The band edges are HSE06's, by our DFT code, 3.0 eV apart. Aligned by the mean electrostatic potential, HSE06's valence-band top lies 0.77 eV below r²SCAN's, and its conduction-band bottom 0.13 eV above r²SCAN's, whose gap is 2.06 eV with the supercell's settings. Unless it is said below, a deep level stays put while those edges move, so its depth changes by that edge's shift.", "The defect's levels aren't settled, since at a charge of −4 the whole cell rearranged. Started from the same rearrangement, the perfect supercell gains nothing that matters in PBEsol, so the rearrangement is the defect's own, and reaches too far for this cell.", "The study goes on without counting those runs of the defect, so none of the numbers below is settled. That leaves no calculated state at a charge of −4, though one there may be stable. It may lie far lower, so any formation energy below may be far too high, and any charge beyond those that were calculated is a guess. As the Fermi level rises through the gap, the defect's charge goes from +2 to +1, then 0. (+2/+1) lies 2.00 eV above the valence-band top and 0.95 eV below the conduction-band bottom: its electron traps itself on and around one Tm (one with 4 S neighbours), though it is at the point of spreading. That comes from the closed shell's own orbital, counted from the band edge, which avoids the self-interaction that spreads such a carrier. This level moves with that edge, so HSE06's shift is no part of its depth. (+1/0) lies 2.10 eV above the valence-band top and 0.85 eV below the conduction-band bottom.", "At a charge of +2, it has 4 S at 2.56 Å, where Cu had 4 S at 2.34 Å. At a charge of 0, it has 4 S at 2.46 to 2.74 Å and 1 Ga at 2.92 Å, where Cu had 4 S at 2.34 Å, and lies 0.4 Å off the site, and one Ga atom has moved 0.8 Å towards the defect's site. At a charge of +1 the defect has the trapped electron. 41% of its orbital is on one Tm, with 21% on one Ga nearby. The Tm's 4 bonds to S, of 2.56 Å, change by between −0.06 and +0.02 Å.", "Formation energy, not settled: 2.29 eV with the Fermi level in mid-gap (−0.67 eV at the valence-band top and 3.44 eV at the conduction-band bottom), under the conditions of growth that favour the defect most, with chemical potentials, counted from the elements at 0 K, of −4.16 eV for Tm and −0.04 eV for Cu, in equilibrium with solid MgS from the Materials Project, solid CuGaS₂ from the Materials Project, solid Cu₃Ga from the Materials Project, solid GaS from the Materials Project and solid Tm₂MgS₄ from the Materials Project. Where the energy is below zero, the defect would form until it had moved the Fermi level. These energies put the crystal 38 meV per atom above its competing phases of other formulas, so it is taken as level with them, which narrows the chemical potentials' range or fixes them.", "At a charge of +1 the defect can capture a hole from the valence-band top, which frees 2.00 eV. Its luminescence isn't settled, since its levels aren't, so these numbers are only for information. The atoms then move, by 3.0 amu^½ Å in mass-weighted distance, and give 0.33 eV to phonons, so the emission peaks at 1.68 eV. Of that relaxation, 0.07 eV is the correction for the cell's size, mostly for the ions' polarisation beyond it. The motion and its forces are only those within the cell. By the forces that set off that motion, the phonons' mean energy is 34 meV, and so the Huang–Rhys factor is 9.7. That makes the band 0.25 eV wide at half its height in the cold, and 0.33 eV at 300 K. The two states' parabolas cross 2.2 eV up, which is the classical barrier to capture without light. Any error in HSE06's gap passes into these energies.", "At a charge of −2 and −4 at least one starting structure didn't settle, or rearranged the whole cell, and is left out. The 4f electrons of Tm are held in the core, so any band edge, level or trapping that they would bring is left out.", "These further numbers aren't settled. A state at a charge of −4 isn't counted, since the whole cell rearranged. If it is counted, then by r²SCAN's own states, at +2, +1, 0, −1, −2, −3 and −4, without the trapped one, the uncounted state at a charge of −4 misses being stable by 1.29 eV."]}, "run_times": {"this_property": ["Our DFT code, r²SCAN single point (8 atoms, 75 k-points): 9 s on 4 vCPUs (Intel Xeon Platinum 8124M).", "Our DFT code, HSE06 single point with band energies (8 atoms, 75 k-points, bands at 2 k-points): 36 s on 16 vCPUs (AMD EPYC).", "Our DFT code, r²SCAN single point with band energies (8 atoms, 147 k-points, bands at 4 k-points): 6 s on 4 vCPUs (Intel Xeon 6975P-C).", "Our DFT code, r²SCAN DFPT Γ-point phonons, permittivity and Born charges with their ground state (8 atoms, 5×5×5 k-mesh, further k-points of its own for the field's response): 28 s on 16 vCPUs (AMD EPYC).", "pydefect, finite-size charge corrections, 31 runs: 2 to 4 s each on 4 vCPUs (AMD EPYC), summing to 82 s.", "Its runs, timed or not, include those on the perfect crystal, and any on an element, but not those behind its hull of competing phases."]}}